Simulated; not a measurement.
{"formula": "FeRuIrGe", "space_group": "F-43m", "property": "magnetic ground state among collinear orders", "method": {"name": "r²SCAN", "program": "dft", "known_error": "On metals of V to Ni other than oxides and halides in our tests, it told rightly whether a magnet has a net moment or is an antiferromagnet in 82 of 96, made strong magnets' net moments 14% too large on average, and gave moments to 13 of 22 that have no magnetic order. Its competing phases and elements may have used any of our builds. Put on one zero, their energies agreed within 0.13 meV per atom in nine of ten, but about one magnetic run in fifty ended in another state."}, "notes": ["The moments are spins alone, and a site's is that within a sphere whose radius is about 0.4 of its atom's shortest bond.", "The values with spin–orbit coupling rest on a further run, with no atom moved and the spins started along c. All the others leave it out.", "Moments that are too large can reverse the polarisation's sign, as they do in iron.", "r²SCAN puts the magnetic metals Cr, Fe and Co too low in energy beside many of their compounds, so one that has been made can seem unstable, most of all where that element is among its competing phases.", "In our tests r²SCAN made most magnetic metals' net moments too large, a few by over half. A weak moment can be several times too large, and even a large one may not be real.", "The magnetic orders were compared without spin–orbit coupling, which is strong on Ru, and can change which is lowest."], "caution": "Some of these results are doubtful; see the notes after them.", "values": {"magnetic_order": "ferromagnetic", "kind_of_order_is_decided_in_this_method": true, "net_moment_μB_per_formula_unit": 4.6, "magnetisation_T": 0.99, "site_moments_μB": {"Fe": 3.34, "Ru": 0.77, "Ir": 0.47}, "spin_polarisation_at_fermi_level_percent": -62, "with_spin_orbit": {"sizes_of_spin_moments_μB": {"Fe": 3.33, "Ru": 0.77, "Ir": 0.46}, "net_spin_moment_μB_per_formula_unit": 4.59}, "without_it_on_the_same_k_points": {"sizes_of_spin_moments_μB": {"Fe": 3.34, "Ru": 0.78, "Ir": 0.47}, "net_spin_moment_μB_per_formula_unit": 4.61}, "list_of_orders": [{"order": "parallel spins", "energy_meV_per_magnetic_atom": 0}, {"order": "spins opposed in 1/4 of the Fe–Fe pairs at 4.25 Å and half at 6.00 Å", "energy_meV_per_magnetic_atom": 95}, {"order": "spins opposed in 2/3 of the Fe–Fe pairs at 4.25 Å and 1/3 at 6.00 Å", "energy_meV_per_magnetic_atom": 99}, {"order": "spins opposed in 2/3 of the Fe–Fe pairs at 4.25 Å and none at 6.00 Å", "energy_meV_per_magnetic_atom": 116}]}, "structure": {"cell": {"a": 6.004}, "sites": [["Fe", "4a", 0, 0, 0], ["Ru", "4c", 0.25, 0.25, 0.25], ["Ir", "4d", 0.75, 0.75, 0.75], ["Ge", "4b", 0.5, 0.5, 0.5]], "relaxed_in": "r²SCAN", "starting_structure": "a calculated one from the Alexandria database"}, "ground_state": {"method": "r²SCAN", "program": "dft", "energy_above_hull_meV_per_atom": 44}, "notes_on_the_results": {"notes": ["By their coarse meshes of k-points, the list's energies can be several meV off.", "The polarisation is averaged over about 0.1 eV, and is negative since it favours the minority spin.", "This is the lowest state found from seven collinear starts. The list's distances and energies, per Fe, are from rougher runs with fewer k-points, on the structure relaxed from parallel spins. With the two compared states relaxed and with the full k-points, the best other state of short period (spins opposed in 2/3 of the pairs at 4.25 Å and none at 6.00 Å) lies 112 meV per Fe higher. An order that turns over less often, as with two layers up and two down, or unevenly, as with one spin in four, lies closer to parallel spins, at +82 meV per Fe with the full k-points, but isn't counted as the best other state. At least one more order whose period is longer than the shortest in its direction lies closer too, and isn't counted either. The list leaves out further states, from +142 up.", "It isn't a half-metal: the minority spin has a gap of 0.17 eV, but the Fermi level lies 0.14 eV above it."]}}